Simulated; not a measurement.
{"material": "amorphous Al₀.₇B₀.₃O₁.₅ on 4H-SiC", "family": "amorphous insulators on GaN and silicon carbide", "design": {"channel": "4H-SiC", "host": "Al", "guest": "B", "share": 0.3, "nitrogen": 0}, "what": "one cell of amorphous Al₀.₇B₀.₃O₁.₅", "formula": "Al35B15O75", "method": "Quenched from the melt with the learned potential PET-MAD, which also gave the vibrations, and relaxed with its cell in r²SCAN (our DFT code). The gap with vibrations is from one snapshot, so its difference from the gap at rest is noisy. A gap is at Γ. It passes over one filled level for every 20 anions, and up to as many empty ones that are spread over fewer than ten atoms. The optical permittivity is from r²SCAN in VASP.", "check_against_measurements": {"summary": "Barriers for holes were compared with 18 photoemission values from three groups, mostly of simple oxides on GaN. A change of insulator within one group's values was 0.63 eV off, against 1.03 eV for predicting no change, but among the metal oxides alone it was hardly better than predicting no change. Barriers for electrons failed the same check (1.6 eV off, no better than no change), and oxynitrides, the interface's own dipole and the other properties are unchecked.", "properties": {"barrier for holes": {"bar": "missed, with an error in a change of 0.63 eV, where 0.5 was allowed and predicting no change gives 1.03", "least_change_taken_as_resolved": "0.65 eV"}}, "failed": {"barrier for electrons": "an error in a change of 1.63 eV, against a bar of 0.50 and 1.60 for predicting no change"}}, "known_limit": "Against 12 measured cases on GaN and SiC, ten of this method's conduction edges were within about 0.8 eV, as often high as low. MgO's was about 3 eV too low, and that of an oxide of Al and Ti 1.5 eV too high. So a change in the barrier for electrons between insulators was no better than predicting none.", "caveats": ["By our own rule, a cell is partly crystallised if its cations' strongest Bragg peak is over half a perfect crystal's. Glassy ones have 0.15 to 0.4 of it, and some lie between.", "The hybrid's gaps of these glasses can miss those of real films by about 2 eV either way. Silica's is 9.9 eV against a measured 8.9 (Afanas'ev and Stesmans, 2000), and MgO's barriers on GaN are 2.3 eV for holes and 0.1 for electrons, against a measured 1.2 and 2.8 (Supardan and colleagues, 2019)."], "quench_ps": 13.8, "partly_crystallised": false, "density_g_cm3": 2.428, "optical_permittivity_zz": 2.333, "gap_ev": {"r2scan": 4.827, "hse06": 5.932, "dielectric_dependent_pbe0": 8.473, "dielectric_dependent_pbe0_with_vibrations": 8.24}, "cations": {"Al": {"anions_around": 4.314, "median_bond_angstrom": 1.796}, "B": {"anions_around": 3.0, "median_bond_angstrom": 1.372}}, "largest_force_left_ev_angstrom": 0.037, "structure_from_learned_potential": {"lattice_angstrom": [[11.628, 0.0, 0.0], [0.0, 11.628, 0.0], [0.0, 0.0, 11.628]], "sites_fractional": [["B", 0.9963, 0.5139, 0.9921], ["O", 0.2143, 0.0162, 0.4475], ["O", 0.1141, 0.3796, 0.6125], ["O", 0.8291, 0.7958, 0.3491], ["O", 0.2205, 0.1859, 0.2487], ["O", 0.9888, 0.0283, 0.9599], ["O", 0.4586, 0.2295, 0.5663], ["B", 0.8026, 0.4321, 0.3643], ["O", 0.4054, 0.7562, 0.305], ["O", 0.1759, 0.713, 0.1724], ["O", 0.2964, 0.3895, 0.8742], ["O", 0.777, 0.4382, 0.855], ["O", 0.5059, 0.3851, 0.3928], ["O", 0.5991, 0.0776, 0.83], ["Al", 0.5422, 0.3235, 0.6655], ["O", 0.734, 0.8775, 0.9481], ["Al", 0.1008, 0.218, 0.153], ["Al", 0.0214, 0.1748, 0.9206], ["B", 0.1351, 0.8881, 0.7464], ["B", 0.6701, 0.6403, 0.1466], ["O", 0.1919, 0.9129, 0.8468], ["Al", 0.9882, 0.4638, 0.2091], ["B", 0.017, 0.597, 0.386], ["Al", 0.8096, 0.6588, 0.2813], ["Al", 0.3953, 0.3484, 0.4957], ["B", 0.474, 0.4051, 0.2784], ["Al", 0.8809, 0.0943, 0.0635], ["O", 0.9261, 0.9144, 0.5423], ["O", 0.5004, 0.5538, 0.8189], ["Al", 0.7751, 0.3057, 0.5832], ["Al", 0.6293, 0.4811, 0.4653], ["Al", 0.9612, 0.8138, 0.4304], ["O", 0.894, 0.347, 0.6717], ["O", 0.7554, 0.544, 0.375], ["B", 0.6875, 0.9494, 0.03], ["B", 0.1012, 0.696, 0.0847], ["Al", 0.899, 0.9017, 0.6861], ["O", 0.4223, 0.075, 0.3777], ["O", 0.2741, 0.5708, 0.526], ["O", 0.8823, 0.2193, 0.962], ["Al", 0.5614, 0.3077, 0.9643], ["O", 0.577, 0.0113, 0.5819], ["Al", 0.2824, 0.9413, 0.5689], ["O", 0.0785, 0.2544, 0.8086], ["B", 0.5074, 0.0947, 0.8992], ["O", 0.9286, 0.4367, 0.0589], ["Al", 0.2836, 0.0721, 0.3206], ["O", 0.4873, 0.1799, 0.9714], ["O", 0.6666, 0.223, 0.6528], ["O", 0.3539, 0.0022, 0.6862], ["Al", 0.707, 0.8857, 0.3857], ["Al", 0.2203, 0.2668, 0.8754], ["O", 0.7422, 0.3698, 0.4466], ["Al", 0.6412, 0.4838, 0.7861], ["Al", 0.5217, 0.1172, 0.4835], ["O", 0.7817, 0.0146, 0.4048], ["O", 0.5563, 0.4581, 0.2131], ["O", 0.0594, 0.5809, 0.0696], ["O", 0.9985, 0.5075, 0.8779], ["Al", 0.0604, 0.8983, 0.9275], ["O", 0.3304, 0.6129, 0.9799], ["O", 0.5705, 0.9465, 0.047], ["Al", 0.7105, 0.8821, 0.805], ["Al", 0.0325, 0.269, 0.6638], ["O", 0.9587, 0.6054, 0.2786], ["O", 0.1439, 0.2169, 0.0063], ["O", 0.2592, 0.3497, 0.4336], ["O", 0.6393, 0.1646, 0.4067], ["Al", 0.5288, 0.8522, 0.5918], ["Al", 0.3914, 0.4932, 0.9089], ["O", 0.8244, 0.1788, 0.4988], ["O", 0.784, 0.6331, 0.132], ["O", 0.5824, 0.8449, 0.7408], ["O", 0.1683, 0.8748, 0.6382], ["O", 0.4386, 0.4368, 0.6102], ["B", 0.3759, 0.7153, 0.9802], ["O", 0.086, 0.8736, 0.373], ["O", 0.4042, 0.8825, 0.4983], ["Al", 0.9358, 0.072, 0.5068], ["O", 0.061, 0.7817, 0.0163], ["Al", 0.2381, 0.3376, 0.2849], ["O", 0.7822, 0.995, 0.725], ["O", 0.0833, 0.5018, 0.3923], ["B", 0.1034, 0.9837, 0.4026], ["O", 0.8667, 0.5934, 0.6919], ["O", 0.6841, 0.3276, 0.0416], ["O", 0.7561, 0.0226, 0.0891], ["B", 0.7426, 0.1226, 0.4292], ["O", 0.4807, 0.4296, 0.0214], ["Al", 0.6581, 0.0795, 0.6928], ["O", 0.5766, 0.8938, 0.312], ["O", 0.3091, 0.9412, 0.2476], ["Al", 0.4137, 0.5865, 0.565], ["O", 0.6296, 0.7947, 0.4875], ["O", 0.3582, 0.8053, 0.0607], ["Al", 0.1732, 0.4642, 0.5093], ["O", 0.5265, 0.5952, 0.4543], ["O", 0.2861, 0.1498, 0.8113], ["O", 0.9973, 0.6745, 0.4684], ["O", 0.563, 0.3475, 0.8154], ["O", 0.8796, 0.3945, 0.2908], ["O", 0.3706, 0.38, 0.2351], ["O", 0.0034, 0.1272, 0.6277], ["O", 0.6548, 0.4367, 0.6258], ["Al", 0.9007, 0.4696, 0.7674], ["Al", 0.2962, 0.7927, 0.205], ["O", 0.9745, 0.1469, 0.1633], ["Al", 0.4329, 0.9142, 0.3454], ["Al", 0.8143, 0.3566, 0.9837], ["O", 0.028, 0.0694, 0.3911], ["Al", 0.5292, 0.6996, 0.7761], ["O", 0.6415, 0.6854, 0.2531], ["O", 0.8095, 0.7855, 0.7318], ["O", 0.5897, 0.5956, 0.0701], ["B", 0.7888, 0.6686, 0.7269], ["O", 0.6801, 0.6365, 0.7652], ["O", 0.4579, 0.7089, 0.6428], ["B", 0.5429, 0.4923, 0.1012], ["B", 0.3373, 0.0511, 0.7889], ["Al", 0.5445, 0.7221, 0.3641], ["O", 0.4529, 0.7615, 0.8993], ["O", 0.1096, 0.3652, 0.2055], ["Al", 0.4542, 0.8951, 0.9767], ["O", 0.4144, 0.0099, 0.8856], ["O", 0.0152, 0.8762, 0.7765]]}, "structure_after_r2scan": {"lattice_angstrom": [[11.797, -0.015, -0.28], [-0.015, 11.707, 0.074], [-0.28, 0.074, 11.428]], "sites_fractional": [["B", 0.9961, 0.513, 0.9986], ["O", 0.2119, 0.0152, 0.4418], ["O", 0.1034, 0.3746, 0.5891], ["O", 0.8215, 0.797, 0.3532], ["O", 0.2221, 0.1838, 0.2441], ["O", 0.9908, 0.0329, 0.9525], ["O", 0.4608, 0.2276, 0.5664], ["B", 0.8026, 0.4359, 0.3689], ["O", 0.4058, 0.7561, 0.3095], ["O", 0.1803, 0.7135, 0.1719], ["O", 0.2986, 0.3882, 0.8685], ["O", 0.7785, 0.4385, 0.8569], ["O", 0.5043, 0.3838, 0.3955], ["O", 0.5994, 0.0779, 0.8341], ["Al", 0.5475, 0.319, 0.6664], ["O", 0.7398, 0.8679, 0.9545], ["Al", 0.0979, 0.2189, 0.1518], ["Al", 0.0213, 0.1797, 0.9123], ["B", 0.1371, 0.8903, 0.7467], ["B", 0.6584, 0.646, 0.1462], ["O", 0.1933, 0.9155, 0.8511], ["Al", 0.9948, 0.4654, 0.2274], ["B", 0.0171, 0.6093, 0.3787], ["Al", 0.8029, 0.6626, 0.2808], ["Al", 0.3959, 0.3476, 0.4964], ["B", 0.4747, 0.4013, 0.2774], ["Al", 0.8857, 0.0948, 0.0565], ["O", 0.922, 0.9163, 0.5431], ["O", 0.5054, 0.551, 0.8197], ["Al", 0.7727, 0.3026, 0.5834], ["Al", 0.6288, 0.4795, 0.4648], ["Al", 0.957, 0.8191, 0.4304], ["O", 0.8925, 0.3482, 0.6713], ["O", 0.7553, 0.5464, 0.3762], ["B", 0.6945, 0.9448, 0.03], ["B", 0.1011, 0.6982, 0.0836], ["Al", 0.8957, 0.901, 0.6879], ["O", 0.4187, 0.0727, 0.377], ["O", 0.276, 0.5637, 0.523], ["O", 0.8867, 0.2239, 0.9574], ["Al", 0.5694, 0.3041, 0.9691], ["O", 0.5772, 0.0099, 0.5843], ["Al", 0.2822, 0.9434, 0.5697], ["O", 0.0812, 0.2606, 0.803], ["B", 0.5125, 0.093, 0.9047], ["O", 0.9294, 0.441, 0.0691], ["Al", 0.2817, 0.0667, 0.3152], ["O", 0.4972, 0.1769, 0.9785], ["O", 0.6697, 0.2194, 0.6554], ["O", 0.35, 0.0111, 0.6878], ["Al", 0.7021, 0.8866, 0.387], ["Al", 0.2205, 0.2681, 0.8766], ["O", 0.7385, 0.3711, 0.445], ["Al", 0.6426, 0.4821, 0.7871], ["Al", 0.52, 0.1161, 0.4837], ["O", 0.7756, 0.0163, 0.404], ["O", 0.5571, 0.4552, 0.2164], ["O", 0.0609, 0.5847, 0.0705], ["O", 0.9977, 0.4998, 0.8825], ["Al", 0.0629, 0.9032, 0.9267], ["O", 0.3371, 0.6083, 0.9741], ["O", 0.5801, 0.9381, 0.047], ["Al", 0.7158, 0.8723, 0.8087], ["Al", 0.0277, 0.2711, 0.6567], ["O", 0.9493, 0.6147, 0.2741], ["O", 0.1418, 0.221, 0.0058], ["O", 0.2615, 0.3507, 0.4282], ["O", 0.6322, 0.1632, 0.4049], ["Al", 0.529, 0.8512, 0.5928], ["Al", 0.3953, 0.4896, 0.904], ["O", 0.8188, 0.1805, 0.4965], ["O", 0.7693, 0.6429, 0.1289], ["O", 0.585, 0.8412, 0.7439], ["O", 0.1704, 0.8771, 0.6382], ["O", 0.4417, 0.4338, 0.6127], ["B", 0.3813, 0.7106, 0.9769], ["O", 0.0697, 0.8867, 0.3667], ["O", 0.4015, 0.8851, 0.502], ["Al", 0.9285, 0.0738, 0.5078], ["O", 0.0584, 0.7852, 0.0151], ["Al", 0.2439, 0.3328, 0.2773], ["O", 0.7808, 0.9893, 0.731], ["O", 0.0841, 0.5132, 0.3752], ["B", 0.0955, 0.9927, 0.4024], ["O", 0.8617, 0.5911, 0.6905], ["O", 0.6934, 0.3275, 0.0472], ["O", 0.7621, 0.0254, 0.0812], ["B", 0.7358, 0.1231, 0.4269], ["O", 0.4856, 0.4231, 0.0197], ["Al", 0.6592, 0.077, 0.6994], ["O", 0.5715, 0.899, 0.3122], ["O", 0.3082, 0.9382, 0.2426], ["Al", 0.4152, 0.5825, 0.5638], ["O", 0.6274, 0.7947, 0.4904], ["O", 0.3651, 0.7994, 0.0586], ["Al", 0.1735, 0.4615, 0.4973], ["O", 0.5272, 0.5922, 0.4555], ["O", 0.2845, 0.1494, 0.821], ["O", 0.0064, 0.6822, 0.4657], ["O", 0.5687, 0.3448, 0.8177], ["O", 0.8846, 0.3995, 0.3051], ["O", 0.3726, 0.3758, 0.2284], ["O", 0.992, 0.1281, 0.6354], ["O", 0.6554, 0.4328, 0.6263], ["Al", 0.8974, 0.4675, 0.7689], ["Al", 0.3004, 0.7912, 0.2006], ["O", 0.9782, 0.1424, 0.1636], ["Al", 0.4317, 0.9141, 0.3471], ["Al", 0.8191, 0.3575, 0.9888], ["O", 0.0257, 0.0817, 0.4012], ["Al", 0.532, 0.6965, 0.7777], ["O", 0.6344, 0.6883, 0.2548], ["O", 0.8114, 0.7818, 0.7333], ["O", 0.5768, 0.5968, 0.071], ["B", 0.7873, 0.6657, 0.7266], ["O", 0.6812, 0.6345, 0.7649], ["O", 0.4593, 0.7063, 0.6399], ["B", 0.5408, 0.4904, 0.1022], ["B", 0.3373, 0.0551, 0.7939], ["Al", 0.5438, 0.72, 0.3674], ["O", 0.4562, 0.7586, 0.8975], ["O", 0.1095, 0.3629, 0.2078], ["Al", 0.4602, 0.89, 0.977], ["O", 0.4186, 0.0099, 0.8899], ["O", 0.0185, 0.8772, 0.7734]]}, "run_times": ["r²SCAN and HSE06 on the channel's crystal in our DFT code (8 atoms): 8 s on 16 vCPUs (Intel Xeon).", "melt, quench and vibrations of the glass with PET-MAD, 6 runs (125 atoms): 1,975 to 2,068 s each on 4 vCPUs (AMD EPYC).", "r²SCAN relaxation of the glass in our DFT code, 6 runs (125 atoms): 173 to 475 s each on 16 vCPUs (AMD EPYC, Intel Xeon).", "levels of the glass in our DFT code, once with HSE06 and twice with dielectric-dependent PBE0, 6 runs (125 atoms): 209 to 806 s each on 16 vCPUs (AMD EPYC).", "melt and quench of the insulator on the channel with PET-MAD, 10 runs (295 atoms): 1,276 to 2,030 s each on 16 vCPUs (AMD EPYC).", "r²SCAN relaxation of the stack in our DFT code, 10 runs (391 atoms): 127 to 866 s each on 16 vCPUs (AMD EPYC, Intel Xeon)."]}